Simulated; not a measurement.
{"formula": "CaRuSi", "space_group": "P4/nmm", "property": "electric field gradients and quadrupole couplings", "method": {"name": "r²SCAN", "program": "dft", "known_error": "In our tests on 74 crystals, 83 quadrupole couplings of various elements lay typically 10% from the measured ones, and within 25% four times in five, though small ones can be far off."}, "notes": ["The gradients are for atoms at rest. Vzz is the tensor's principal value of largest size. A coupling is the size of eQVzz/h, for the isotope's tabulated quadrupole moment Q (Stone, IAEA, INDC(NDS)-0833, 2021)."], "caution": "Some of these results are doubtful; see the notes after them.", "values": {"sites": {"Ca": {"Vzz_1e21_V_per_m2": -1.41, "asymmetry": 0.0, "Vzz_axis": "along c (towards a neighbouring Si)", "isotope": "43Ca", "quadrupole_coupling_size_MHz": 1.39, "highest_NQR_line_MHz": 0.299}, "Ru": {"Vzz_1e21_V_per_m2": 9.9, "asymmetry": 0.0, "isotope": "101Ru", "quadrupole_coupling_size_MHz": 110, "highest_NQR_line_MHz": 33.0}, "Si": {"Vzz_1e21_V_per_m2": 1.15, "asymmetry": 0.0}}}, "structure": {"origin_choice": 2, "cell": {"a": 4.254, "c": 6.634}, "sites": [["Ca", "2c", 0.25, 0.25, 0.3199], ["Ru", "2a", 0.75, 0.25, 0], ["Si", "2c", 0.25, 0.25, 0.8329]], "relaxed_in": "r²SCAN", "starting_structure": "a calculated one, made by putting other elements into a structure from the Materials Project or the Crystallography Open Database and relaxing it with the learned potential PET-OMat"}, "ground_state": {"method": "r²SCAN", "program": "dft", "energy_above_hull_meV_per_atom": 0, "magnetic_order": "none"}, "notes_on_the_results": {"notes": ["At Ru and Si, a coarser mesh of k-points may change the gradient by up to a quarter, or by 0.04 × 10²¹ V/m² where it is small."]}, "run_times": {"this_property": ["r²SCAN single point with electric field gradients (6 atoms, 3,200 k-points): 9 s on 16 vCPUs (AMD EPYC).", "r²SCAN single point with electric field gradients (6 atoms, 1,536 k-points): 18 s on 4 vCPUs (AMD EPYC).", "Together these used 3.6 vCPU-minutes."]}}